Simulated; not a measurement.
{"material": "amorphous As₂₄Sb₇Se₆₉", "nominal_atomic_percent": {"As": 24.0, "Sb": 7.0, "Se": 69.0}, "how_its_cells_were_made": "A learned potential (a NEP) cooled 6 melts of about 100 atoms (starting temperature 1200 K) at 0.7 K/ps, under 0.3 GPa, and another, PET-MAD, annealed them. VASP, in r²SCAN+rVV10 without spin, then relaxed each glass's atoms and volume at 0 K. The melts were cooled under a load, which was chosen to bring six trial glasses near their measured densities. So fast a quench leaves more disorder than a real glass has, and the composition may really crystallise or unmix.", "cell": "Number 3 of 6. One cell's values scatter about the glass's.", "atoms_in_the_cell": {"As": 23, "Sb": 7, "Se": 67}, "structure": {"method": "A learned potential's quench, last relaxed in r²SCAN+rVV10 by our DFT code.", "cubic_cell_side_angstrom": 14.309, "positions_angstrom": {"As": [[2.91, 7.21, 12.88], [13.06, 13.18, 13.79], [10.26, 4.85, 8.4], [1.61, 2.94, 1.44], [8.07, 7.75, 10.72], [6.65, 6.5, 13.7], [2.64, 4.24, 8.49], [0.7, 1.25, 9.92], [3.82, 6.71, 2.14], [2.15, 11.84, 8.87], [7.73, 5.72, 6.6], [7.62, 3.16, 13.7], [7.5, 5.85, 2.93], [1.8, 11.95, 0.84], [7.3, 2.28, 2.47], [2.54, 3.42, 12.15], [5.77, 4.79, 9.81], [2.11, 10.39, 11.81], [11.51, 1.25, 6.17], [6.83, 10.43, 3.45], [9.9, 0.49, 13.75], [8.25, 12.16, 12.52], [11.57, 7.7, 5.71]], "Sb": [[14.14, 6.61, 1.19], [2.04, 8.3, 8.41], [8.05, 1.77, 6.02], [9.09, 9.96, 6.33], [10.47, 9.16, 1.71], [7.1, 11.27, 9.25], [12.46, 6.45, 10.72]], "Se": [[7.9, 5.17, 10.75], [6.58, 1.2, 0.43], [11.68, 4.55, 6.36], [13.83, 12.89, 7.07], [4.42, 5.51, 13.74], [9.25, 2.24, 12.22], [11.91, 13.24, 5.73], [9.75, 1.5, 7.93], [3.22, 8.21, 4.04], [6.5, 12.44, 2.2], [11.78, 4.03, 10.08], [13.78, 5.32, 6.99], [1.28, 9.18, 3.09], [2.9, 8.41, 0.67], [12.66, 4.47, 0.96], [12.64, 0.72, 9.69], [10.93, 6.35, 12.86], [2.38, 10.29, 6.33], [13.41, 1.81, 3.6], [2.74, 1.6, 3.05], [0.72, 2.8, 8.03], [9.04, 12.14, 7.66], [3.31, 2.38, 14.22], [1.59, 5.98, 9.8], [0.96, 14.05, 0.04], [6.69, 7.72, 1.5], [6.24, 4.04, 7.5], [0.43, 9.37, 10.43], [5.57, 11.2, 0.4], [10.91, 7.21, 3.32], [6.77, 13.29, 11.07], [5.84, 2.57, 10.79], [8.92, 10.44, 10.92], [0.56, 10.45, 13.68], [3.56, 13.76, 8.38], [12.13, 12.69, 1.69], [8.8, 4.11, 5.1], [6.54, 6.99, 4.84], [3.82, 12.49, 13.9], [11.71, 10.0, 6.18], [5.76, 4.18, 2.61], [9.92, 0.96, 4.36], [1.99, 12.73, 11.13], [12.94, 12.75, 9.23], [0.84, 5.94, 13.18], [3.85, 10.08, 9.21], [9.13, 3.35, 1.32], [2.68, 5.42, 6.34], [10.76, 7.2, 8.85], [12.5, 3.96, 3.26], [4.12, 7.0, 7.3], [1.87, 5.18, 2.58], [10.39, 13.2, 12.04], [6.12, 13.07, 6.03], [7.02, 8.32, 8.7], [13.96, 7.36, 5.69], [1.14, 2.02, 4.76], [12.63, 10.46, 2.3], [9.1, 11.05, 3.92], [12.06, 8.14, 13.97], [6.19, 8.33, 12.26], [3.63, 1.71, 10.8], [0.29, 2.61, 11.86], [12.2, 1.08, 14.25], [5.87, 10.75, 5.68], [0.61, 10.56, 4.95], [3.91, 13.86, 6.06]]}}, "density": {"method": "The volume that VASP's r²SCAN+rVV10 gave after the learned potential's quench.", "known_error": "It was about 4% under the measured density in 32 chalcogenide glasses and films.", "g_per_cm3": 4.46}, "thermal_conductivity": {"method": "Calculated by the harmonic theory of Allen and Feldman, in r²SCAN+rVV10 without spin, by our plane-wave PAW DFT code. That relaxed the cell's atoms again at its volume, to 0.003 eV/Å, and found its force constants by perturbation theory, at 300 eV and Γ. They were interpolated to 4×4×4 wavevectors. The long-ranged forces of the Born charges are left out in this cell, where the filled and empty levels at that k-point, which may be a defect's, lie within 0.5 eV, and the levels there are smeared by 0.05 eV. A mode's diffusivity sums its couplings to the others by the heat flux, and we gave that sum's delta function a Gaussian's standard deviation of 0.37 meV, which is four spacings of the lower half of the modes. The modes have Bose–Einstein statistics, and the structure is frozen at every temperature. Anharmonicity, the long free paths of sound waves, any electrons' heat and a film's interfaces are left out.", "known_error": "It usually reads low, and it failed its check on changes. For about 35 chalcogenide glasses and films at room temperature, it gave a median of about 0.75 of the measured value, and 0.6 to 1.15 for eight in ten. Most bulk selenides read about 0.7, as did Ge₂Sb₂Te₅, the best-measured film, while one laboratory's films and two Te-rich glasses mostly read high. It followed the changes among bulk Ge–Ga–Se glasses, but among like tellurides it did worse than assuming none. Other temperatures are unchecked, and many such glasses soften or crystallise below 600 K.", "at_300_k_w_per_m_k": 0.137, "along_x_y_and_z_at_300_k_w_per_m_k": [0.133, 0.122, 0.157], "by_temperature_w_per_m_k": {"100 K": 0.125, "150 K": 0.132, "200 K": 0.135, "250 K": 0.137, "300 K": 0.137, "400 K": 0.138, "500 K": 0.139, "600 K": 0.139}}, "run_times": ["r²SCAN+rVV10 relaxation, perturbation theory and Allen–Feldman sums in our DFT code (97 atoms): 927 s on 16 vCPUs (AMD EPYC)."]}